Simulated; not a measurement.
{"formula": "Cs2MnF4", "space_group": "I4/mmm", "property": "magnetic ground state among collinear orders", "method": {"name": "r²SCAN+U (U = 1.7 eV on Mn)", "program": "dft", "known_error": "On oxides and halides with a U in our tests, it told rightly whether a magnet has a net moment or is an antiferromagnet in 158 of 184, missed measured ordered moments by 0.3 μB on average, and gave an order to 10 of 11 that really have none. Its competing phases and elements may have used any of our builds. Put on one zero, their energies agreed within 0.13 meV per atom in nine of ten, but about one magnetic run in fifty ended in another state."}, "notes": ["The moments are spins alone, and a site's is that within a sphere whose radius is about 0.4 of its atom's shortest bond.", "In our tests on five chlorides and bromides, the gap in r²SCAN with a U was up to 1.5 eV too narrow. We have tested no fluoride, whose gap may be several eV too narrow."], "caution": "Some of these results are doubtful; see the notes after them.", "values": {"magnetic_order": "antiferromagnetic", "kind_of_order_is_decided_in_this_method": true, "net_moment_μB_per_formula_unit": 0.0, "site_moments_μB": {"Mn": [4.23, -4.23]}, "list_of_orders": [{"order": "the ground state's order (spins opposed in all of the Mn–Mn pairs at 4.34 Å and half at 7.96 Å)", "energy_meV_per_magnetic_atom": -17.5}, {"order": "spins opposed in half of the Mn–Mn pairs at 4.34 Å and half at 7.96 Å", "energy_meV_per_magnetic_atom": -9.0}, {"order": "parallel spins", "energy_meV_per_magnetic_atom": 0}, {"order": "spins opposed in none of the Mn–Mn pairs at 4.34 Å and all at 7.96 Å", "energy_meV_per_magnetic_atom": 0.0}]}, "structure": {"cell": {"a": 4.341, "c": 14.683}, "sites": [["Cs", "4e", 0, 0, 0.3517], ["Mn", "2a", 0, 0, 0], ["F", "4c", 0, 0.5, 0], ["F", "4e", 0, 0, 0.1428]], "relaxed_in": "r²SCAN+U (U = 1.7 eV on Mn)", "starting_structure": "a calculated one from the Materials Project"}, "ground_state": {"method": "r²SCAN+U", "program": "dft", "energy_above_hull_meV_per_atom": 0}, "notes_on_the_results": {"notes": ["By their coarse meshes of k-points, the list's energies can be several meV off.", "Spins are opposed in all of the Mn–Mn pairs at 4.34 Å and in none at 6.14 Å. The spins form alternating (110) layers, 3.1 Å apart. The pairs that F bridges at over 140° are Mn–F–Mn at 4.34 Å (180°), all opposed.", "This is the lowest state found from four collinear starts. The list's distances and energies, per Mn, are from rougher runs with fewer k-points, on the structure relaxed from parallel spins. With the full k-points, and relaxed only where that promised a gain, this state lies 17.5 meV per Mn below parallel spins. Relaxing this order promised next to no gain, so its structure is the one to which the parallel start relaxed."]}}